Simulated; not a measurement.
{"material": "amorphous La₅₆Al₄₄ oxynitride with 30% N", "family": "amorphous high-κ oxides", "design": {"base": "La", "second": "Al", "second_percent": 44, "third": null, "third_percent": 0, "fourth": null, "fourth_percent": 0, "nitrogen": 30}, "nominal_atomic_percent": {"Al": 19.09, "La": 24.3, "N": 16.98, "O": 39.62}, "method": "One cell of this glass, which learned potentials quenched from the melt and DFT then relaxed. One cell's values scatter about the glass's. Springs kept the hot anions from pairing. So fast a quench leaves more disorder than a real glass has, and the composition may really crystallise or unmix. VASP then calculated the cells in r²SCAN+rVV10 at one k-point, without spin. A cell counts as relaxed if no force is over 0.15 eV/Å. A learned potential proposes how the ions follow a strain or a field, and directions in which it slides are pinned. That can leave one cell's modulus a fifth too high. The moduli are Voigt's averages, an upper bound. Neighbours are counted within 1.32 times the cation's usual distance to its three nearest anions, and their means are over the cations. The mean bond length averages each kind of bond's median. The formation energy is from the elements' crystals and molecules, whose runs had their own cutoff and k-meshes, with no correction. The electrons' responses are plain r²SCAN's. The spectrum is of independent electrons on a finer mesh, with the empty bands raised by HSE06's shift. Tauc's line is fitted where α is 30,000 to 200,000 per cm, and no gap is given where it ends well below the cells' lowest transitions. The index is at 633 nm, from ε∞ in a finite field, with that spectrum's dispersion.", "check_against_measurements": {"summary": "Against measurements on dense films and bulk glasses of oxides and oxynitrides, this method's mean error, and its root-mean-square error in a change, were: density 1% low and 5% (45 cases); Young's modulus 18% low and 21% (29 cases); index 1% high and 3% (34 cases); dielectric constant κ 3% low and 37% (76 cases); Tauc gap 13% low and 23% (31 cases, and 1 with no value). Over amorphous materials of all sorts, they were 1% high and 2% for 50 bond lengths, and 1% high and 13% for 53 coordination numbers. No formation energy or thermal conductivity was compared.", "properties": {"density": {"bar": "met", "least_change_taken_as_resolved": "12%"}, "Young's modulus": {"bar": "missed, with an error in a change of 21% (23% among films), against a bar of 11% and 64% for predicting no change", "least_change_taken_as_resolved": "26%"}, "refractive index": {"bar": "missed, with an error in a change of 4.1% among films, against a bar of 3.5% and 19% for predicting no change", "least_change_taken_as_resolved": "7%"}, "dielectric constant κ": {"bar": "missed, with an error in a change of 37% (45% among films), against a bar of 15% and 90% for predicting no change", "least_change_taken_as_resolved": "57%"}, "Tauc gap": {"bar": "missed, with an error in a change of 23%, against a bar of 9% and 39% for predicting no change", "least_change_taken_as_resolved": "26%"}, "mean bond length": {"bar": "missed, with an error in a change of 2.7% among films, against a bar of 2% and 22% for predicting no change", "least_change_taken_as_resolved": "4%"}, "mean coordination number": {"bar": "missed, with an error in a change of 13% (15% among films), against a bar of 10% and 69% for predicting no change", "least_change_taken_as_resolved": "17%"}}}, "known_limit": "In the comparison with measurements, five of nine films with much La or Zr had a calculated κ of 1.6 to 1.8 times the measured one, though two of LaLuO₃ had a third too little. So a rise in κ that comes from adding either may not be real.", "atoms_in_the_cell": {"Al": 19, "La": 24, "N": 17, "O": 39}, "density_g_per_cm3": 5.314, "youngs_modulus_gpa": 94.003, "mean_coordination": 5.419, "mean_bond_length_angstrom": 2.306, "formation_energy_ev_per_atom": -2.82, "static_dielectric_constant": 22.251, "refractive_index": 2.16, "tauc_gap_ev": 3.49, "bulk_modulus_gpa": 80.956, "shear_modulus_gpa": 35.976, "electronic_dielectric_constant": 4.443, "hse06_gap_between_levels_at_gamma_ev": 3.226, "failures": [], "structure_from_the_learned_potential": {"cubic_cell_side_angstrom": 11.362, "positions_angstrom": {"Al": [[7.431, 7.656, 1.707], [9.811, 2.032, 1.807], [10.709, 8.745, 5.455], [7.214, 3.27, 3.322], [3.54, 7.587, 4.821], [9.751, 6.176, 0.641], [4.974, 6.471, 10.169], [10.404, 0.512, 10.816], [10.158, 1.589, 7.867], [2.459, 6.882, 9.92], [1.12, 6.411, 4.749], [8.026, 8.937, 4.453], [5.291, 9.191, 2.965], [1.368, 8.743, 6.836], [5.528, 9.951, 5.8], [1.823, 9.573, 3.546], [1.238, 0.724, 1.76], [3.345, 6.189, 6.956], [7.428, 8.748, 10.086]], "La": [[4.255, 9.274, 8.538], [4.734, 3.74, 5.357], [4.692, 5.487, 1.938], [1.387, 6.693, 1.395], [1.875, 0.558, 9.288], [11.122, 9.126, 9.965], [0.879, 3.477, 6.676], [8.897, 10.095, 7.652], [10.354, 9.7, 2.074], [2.183, 0.452, 5.716], [3.99, 3.712, 8.82], [4.954, 0.795, 3.61], [0.075, 3.649, 10.584], [1.641, 3.674, 3.168], [9.294, 5.791, 3.821], [9.97, 6.187, 8.451], [9.14, 0.858, 4.784], [4.174, 2.312, 0.395], [7.567, 3.725, 11.299], [7.344, 11.313, 0.494], [6.157, 0.764, 8.3], [7.862, 3.516, 6.753], [3.229, 9.993, 0.568], [6.527, 7.192, 6.908]], "N": [[0.738, 11.282, 0.199], [3.578, 9.137, 3.628], [5.926, 3.317, 2.013], [2.073, 7.178, 6.156], [10.695, 0.218, 9.005], [5.706, 3.079, 7.401], [4.013, 11.088, 10.042], [3.801, 6.447, 8.71], [10.55, 3.439, 8.306], [9.517, 2.077, 0.01], [8.411, 1.21, 7.258], [9.439, 9.955, 5.034], [2.549, 6.222, 3.55], [3.065, 2.341, 4.447], [6.554, 9.671, 7.297], [10.964, 8.442, 7.304], [6.45, 9.83, 4.224]], "O": [[1.038, 5.904, 10.126], [7.408, 8.803, 0.452], [4.408, 8.59, 6.161], [0.22, 2.17, 2.036], [6.056, 7.724, 9.643], [8.87, 8.165, 9.273], [1.073, 11.174, 3.274], [0.202, 4.866, 4.851], [10.562, 7.726, 0.494], [5.319, 10.522, 1.732], [6.875, 1.935, 4.451], [3.018, 4.475, 6.903], [8.916, 3.221, 2.786], [8.192, 7.418, 5.396], [9.527, 5.205, 10.576], [5.799, 7.59, 2.346], [5.466, 4.892, 10.719], [4.621, 6.187, 5.636], [7.287, 4.591, 4.544], [6.282, 1.904, 10.559], [2.442, 1.899, 7.498], [2.215, 10.081, 7.597], [1.04, 9.487, 5.181], [3.023, 0.89, 1.716], [1.235, 8.846, 2.056], [11.042, 7.405, 4.314], [7.983, 5.568, 7.77], [8.583, 8.207, 2.901], [10.871, 5.336, 1.753], [9.525, 10.423, 0.009], [9.209, 0.469, 2.427], [7.271, 10.492, 9.75], [2.913, 4.224, 1.347], [2.364, 2.733, 10.238], [3.654, 6.878, 0.002], [4.637, 0.126, 5.886], [8.123, 6.059, 1.398], [2.071, 8.593, 10.075], [11.103, 1.467, 6.211]]}}, "structure_relaxed_by_dft": {"cubic_cell_side_angstrom": 11.374, "positions_angstrom": {"Al": [[7.439, 7.655, 1.722], [9.808, 2.039, 1.806], [10.723, 8.763, 5.461], [7.238, 3.288, 3.329], [3.543, 7.59, 4.827], [9.768, 6.165, 0.636], [4.981, 6.462, 10.181], [10.411, 0.509, 10.83], [10.18, 1.608, 7.903], [2.464, 6.872, 9.928], [1.11, 6.423, 4.766], [8.033, 8.96, 4.461], [5.283, 9.189, 2.954], [1.378, 8.754, 6.84], [5.525, 9.947, 5.791], [1.814, 9.571, 3.549], [1.224, 0.731, 1.774], [3.363, 6.206, 6.969], [7.44, 8.728, 10.107]], "La": [[4.255, 9.28, 8.574], [4.715, 3.76, 5.342], [4.684, 5.469, 1.956], [1.4, 6.706, 1.392], [1.854, 0.568, 9.289], [11.139, 9.132, 9.955], [0.885, 3.502, 6.701], [8.899, 10.101, 7.664], [10.348, 9.702, 2.055], [2.207, 0.465, 5.71], [3.986, 3.687, 8.811], [5.014, 0.814, 3.602], [0.1, 3.644, 10.652], [1.612, 3.696, 3.174], [9.301, 5.828, 3.799], [10.001, 6.177, 8.473], [9.187, 0.859, 4.802], [4.168, 2.31, 0.412], [7.588, 3.718, 11.297], [7.338, 11.329, 0.456], [6.171, 0.764, 8.266], [7.885, 3.52, 6.733], [3.198, 10.014, 0.584], [6.545, 7.185, 6.916]], "N": [[0.716, 11.301, 0.209], [3.569, 9.112, 3.612], [5.89, 3.284, 2.073], [2.082, 7.185, 6.165], [10.715, 0.226, 9.022], [5.727, 3.101, 7.397], [3.977, 11.104, 10.068], [3.812, 6.462, 8.722], [10.607, 3.439, 8.346], [9.497, 2.066, 0.008], [8.438, 1.225, 7.287], [9.45, 9.983, 5.038], [2.553, 6.198, 3.58], [3.052, 2.369, 4.432], [6.554, 9.723, 7.288], [10.984, 8.455, 7.319], [6.444, 9.827, 4.214]], "O": [[1.032, 5.903, 10.131], [7.429, 8.797, 0.461], [4.417, 8.591, 6.171], [0.207, 2.182, 2.03], [6.072, 7.71, 9.652], [8.872, 8.156, 9.27], [1.064, 11.174, 3.274], [0.132, 4.907, 4.89], [10.563, 7.719, 0.48], [5.317, 10.545, 1.736], [6.936, 1.95, 4.463], [3.021, 4.497, 6.905], [8.921, 3.247, 2.756], [8.217, 7.456, 5.42], [9.519, 5.19, 10.589], [5.802, 7.581, 2.351], [5.477, 4.893, 10.766], [4.638, 6.194, 5.648], [7.32, 4.626, 4.523], [6.283, 1.898, 10.575], [2.491, 1.908, 7.513], [2.223, 10.083, 7.625], [1.052, 9.506, 5.195], [3.003, 0.899, 1.719], [1.221, 8.856, 2.052], [11.07, 7.445, 4.294], [8.03, 5.568, 7.75], [8.589, 8.211, 2.919], [10.917, 5.313, 1.706], [9.525, 10.43, 11.356], [9.229, 0.475, 2.436], [7.262, 10.463, 9.744], [2.869, 4.259, 1.339], [2.347, 2.74, 10.253], [3.66, 6.883, 0.001], [4.626, 0.109, 5.844], [8.156, 6.063, 1.422], [2.059, 8.576, 10.119], [11.125, 1.491, 6.225]]}}, "run_times": ["melt and quench on the learned potential PET-MAD-S 1.6 (with VASP's single points, to correct its pressure), 6 runs (97 to 99 atoms): 6,876 to 7,083 s each on 4 vCPUs (AMD EPYC).", "r²SCAN+rVV10 relaxation in VASP, 6 runs (97 to 99 atoms): 483 to 1,928 s each on 16 vCPUs (AMD EPYC).", "r²SCAN response to a field in VASP, 4 runs (97 to 99 atoms): 2,030 to 3,954 s each on 16 vCPUs (AMD EPYC).", "r²SCAN+rVV10 force constants in VASP, 4 runs (97 to 99 atoms): 704 to 1,454 s each on 16 vCPUs (AMD EPYC).", "r²SCAN+rVV10 elastic constants in VASP, 6 runs (97 to 99 atoms): 1,141 to 2,005 s each on 16 vCPUs (AMD EPYC, Intel Xeon).", "HSE06 levels in VASP, 4 runs (97 to 99 atoms): 301 to 482 s each on 16 vCPUs (AMD EPYC).", "r²SCAN optical spectrum in VASP, 4 runs (97 to 99 atoms): 870 to 1,671 s each on 16 vCPUs (AMD EPYC, Intel Xeon)."]}